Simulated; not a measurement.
{"formula": "Pd2PtBi4", "space_group": "C2/m", "property": "electric field gradients and quadrupole couplings", "method": {"name": "r²SCAN+rVV10", "program": "our DFT code", "known_error": "These runs use's own PAW data, which differ from the ground state's."}, "notes": ["Spin–orbit coupling is left out, which can move the gradients at and beside Pt and Bi. In our tests it moved some heavy elements' by next to nothing, and Bi's in Bi₂Se₃ by over half.", "We haven't compared a gradient at Pt with measurement, so the known error doesn't cover it."], "caution": "Some of these results are doubtful; see the notes after them.", "values": {"sites": {"Pd": {"Vzz_1e21_V_per_m2": -3.41, "asymmetry": 0.05, "isotope": "105Pd", "quadrupole_coupling_size_MHz": 54.5, "highest_NQR_line_MHz": 16.3}, "Pt": {"Vzz_1e21_V_per_m2": -6.87, "asymmetry": 0.56}, "Bi1": {"Vzz_1e21_V_per_m2": 9.98, "asymmetry": 0.94, "Vzz_axis": "along a", "isotope": "209Bi", "quadrupole_coupling_size_MHz": 102, "highest_NQR_line_MHz": 15.7}, "Bi2": {"Vzz_1e21_V_per_m2": 19.0, "asymmetry": 0.3, "Vzz_axis": "at 75° to its shortest bond (to Pt)", "isotope": "209Bi", "quadrupole_coupling_size_MHz": 194, "highest_NQR_line_MHz": 32.1}}}, "structure": {"cell": {"a": 13.192, "b": 4.212, "c": 7.115, "beta": 120.98}, "sites": [["Pd", "4i", 0.2568, 0, 0.2771], ["Pt", "2a", 0, 0, 0], ["Bi", "4i", 0.1143, 0, 0.4619], ["Bi", "4i", 0.3707, 0, 0.0353]], "relaxed_in": "r²SCAN+rVV10", "starting_structure": "a calculated one from the Alexandria database"}, "ground_state": {"method": "r²SCAN+rVV10", "program": "our DFT code", "energy_above_hull_meV_per_atom": 46, "magnetic_order": "none"}, "notes_on_the_results": {"notes": ["The gradients are for atoms at rest. Vzz is the tensor's principal value of largest size. A coupling is the size of eQVzz/h, for the isotope's tabulated quadrupole moment Q (Stone, IAEA, INDC(NDS)-0833, 2021, and for Bi arXiv:2503.19488). A site's number counts its element's sites in the structure's order.", "By Löwdin's projections in our DFT code, Bi1's p orbital along the axis of Vzz holds 1.02 electrons, and the two across it 1.07 each on average; Bi2's p orbital along the axis of Vzz holds 1.00 electrons, and the two across it 1.07 each on average. These counts move charge from anions to cations, so they compare only between sites with like neighbours, and to about 0.03 electron. In our tests an imbalance of under 0.2 electron followed the gradient poorly.", "The gradient at Pd and Pt is what is left of large parts that cancel. In our repeats of gradients over 0.3 × 10²¹ V/m² that passed our other checks, our DFT code's and VASP's sizes differed by over a quarter at 3 of 36 sites of Pd.", "At Pd and Pt, a coarser mesh of k-points may change the gradient by up to a quarter, or by 0.04 × 10²¹ V/m² where it is small.", "Where the asymmetry is near 1, Vzz's sign and axis say little."]}, "run_times": {"this_property": ["Our DFT code, r²SCAN+rVV10 single point with electric field gradients (7 atoms, 2,400 k-points): 28 s on 16 vCPUs (Intel Xeon).", "Our DFT code, r²SCAN+rVV10 single point with electric field gradients on a coarser k-mesh as a check (7 atoms, 1,215 k-points): 2.9 min on 4 vCPUs (Intel Xeon).", "Our DFT code, r²SCAN+rVV10 single point (7 atoms, 540 k-points): 25 s on 16 vCPUs (Intel Xeon).", "Together these used 26 vCPU-minutes."]}}